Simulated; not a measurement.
{"formula": "Sr2Rh4Sn3As", "space_group": "P-4m2", "property": "relaxed structure and formation energy", "method": {"name": "r²SCAN", "program": "dft", "known_error": "On alloys and other crystals with few anions or none in our tests, it missed measured formation enthalpies by 0.05 eV per atom and volumes by 1.5% on average. Its competing phases and elements may have used any of our builds. Put on one zero, their energies agreed within 0.13 meV per atom in nine of ten, but about one magnetic run in fifty ended in another state."}, "notes": ["A learned potential took the relaxation's first steps, and DFT finished it. No distortion of lower symmetry was looked for, except any that an order of spins or orbitals brings, so the crystal may be unstable against one.", "The values with spin–orbit coupling rest on a further run, with no atom moved. All the others leave it out.", "The hull is built from a list of measured and predicted phases of these elements, in the same method. Most of those were relaxed by a learned potential and then loosely by DFT, which in a few left the potential's cell as it was.", "In our tests the cohesive energies of 22 transition metals missed by 0.4 eV per atom on average, and a compound carries its elements' errors in proportion.", "The states at the Fermi level are averaged over about 0.1 eV.", "A label such as Rh1 counts that element's sites, in the structure's order.", "Our list of phases has no other structure of this formula, so none was compared.", "r²SCAN puts grey tin, the reference for Sn, about 0.1 eV per atom too far below white tin, the metal (against the real difference in Mehl et al., arXiv:2010.07168). So a metal's formation energy can be about 0.1 eV too high for each Sn atom, as our fit to measured intermetallics also finds, with a wide scatter. That changes its energy above the hull only where elemental Sn is a competing phase."], "structure": {"cell": {"a": 4.535, "c": 10.43}, "sites": [["Sr", "2g", 0, 0.5, 0.254], ["Rh", "1a", 0, 0, 0], ["Rh", "1b", 0.5, 0.5, 0], ["Rh", "2g", 0, 0.5, 0.617], ["Sn", "1c", 0.5, 0.5, 0.5], ["Sn", "2g", 0, 0.5, 0.871], ["As", "1d", 0, 0, 0.5]], "relaxed_in": "r²SCAN", "before_relaxation": {"source": "a calculated one from the Alexandria database", "space_group": "P-4m2", "cell": {"a": 4.566, "c": 10.512}, "sites": [["Sr", "2g", 0, 0.5, 0.254], ["Rh", "1a", 0, 0, 0], ["Rh", "1b", 0.5, 0.5, 0], ["Rh", "2g", 0, 0.5, 0.6176], ["Sn", "1c", 0.5, 0.5, 0.5], ["Sn", "2g", 0, 0.5, 0.8705], ["As", "1d", 0, 0, 0.5]]}}, "values": {"formation_energy_eV_per_atom": -0.686, "energy_above_hull_meV_per_atom": 51, "cohesive_energy_eV_per_atom": 4.49, "band_gap_eV": 0.0, "states_at_fermi_level_per_eV_per_atom": 0.47, "unenhanced_sommerfeld_coefficient_mJ_per_K2_per_mol_of_atoms": 1.12, "density_g_per_cm3": 7.88, "volume_Å3_per_atom": 21.45, "magnetic_order": "none", "formation_energy_with_spin_orbit_eV_per_atom": -0.684, "band_gap_with_spin_orbit_eV": 0.0, "states_at_fermi_level_with_spin_orbit_per_eV_per_atom": 0.47, "dimensions_of_bonding": 3, "is_polar": false, "nearest_neighbours_Å": {"Rh–As": 2.57, "Rh–Sn": 2.57, "Sr–Sn": 3.42}, "neighbours": {"Sr": "6 Sn (2 at 3.42 and 4 at 3.46 Å), 2 As at 3.42 Å and 8 Rh (4 at 3.48 and 4 at 3.49 Å) [1 more Sn at 4.00 Å]", "Rh1 and Rh2": "4 Sn at 2.64 Å, 4 Rh at 3.21 Å and 4 Sr at 3.49 Å", "Rh3": "3 Sn (2 at 2.57 and 1 at 2.65 Å), 2 As at 2.57 Å and 4 Sr at 3.48 Å", "Sn1": "4 Rh at 2.57 Å and 4 Sr at 3.42 Å", "Sn2": "5 Rh (4 at 2.64 and 1 at 2.65 Å) and 4 Sr at 3.46 Å [1 more Sr at 4.00 Å]", "As": "4 Rh at 2.57 Å and 4 Sr at 3.42 Å"}, "lowest_mixture_of_other_formulas": [{"formula": "SrRh2Sn2", "space_group": "P4/nmm", "share_of_atoms": 0.5, "formation_energy_eV_per_atom": -0.679, "structure_is_from": "OQMD"}, {"formula": "SrRhAs", "space_group": "P2_13", "share_of_atoms": 0.3, "formation_energy_eV_per_atom": -0.998, "structure_is_from": "OQMD"}, {"formula": "RhSn", "space_group": "Pnma", "share_of_atoms": 0.2, "formation_energy_eV_per_atom": -0.488, "structure_is_by_analogy": true}], "energy_above_that_mixture_meV_per_atom": 51}, "notes_on_the_results": {"notes": ["The formation energy is relative to fcc Sr (ferromagnetic in r²SCAN, unlike the real metal; the moments lower that metal by about 8 meV per Sr atom), fcc Rh, grey Sn and black As (not its usual form).", "The RhSn in the mixture lies 27 meV per atom below a measured form, which is in space group P2_13 (COD 1538742).", "No lower state came from starting with parallel or opposed spins."]}, "run_times": {"relaxation_and_ground_state": ["The learned potential PET-MAD, first guess at the structure, which DFT may not use (10 atoms): 18 s on 4 vCPUs (AMD EPYC).", "r²SCAN single point, 9 runs: from 15 s (10 atoms, 144 k-points, light settings) to 62 s (20 atoms, 72 k-points, spin-polarised, light settings) on 4 vCPUs (AMD EPYC), summing to 4.8 min.", "r²SCAN single point, 2 runs (20 atoms, 72 k-points, spin-polarised, light settings): 22 to 24 s each on 16 vCPUs (AMD EPYC).", "r²SCAN relaxation, 2 runs (10 atoms, 5 steps): 12 s (192 k-points) and 20 s (432 k-points) on 16 vCPUs (AMD EPYC).", "r²SCAN single point with band energies (10 atoms, 216 k-points, bands at 121 k-points): 17 s on 16 vCPUs (AMD EPYC).", "r²SCAN single point with density of states (10 atoms, 147 k-points, 1,176-point k-mesh for the density of states): 16 s on 16 vCPUs (AMD EPYC).", "r²SCAN+SOC single point with density of states (10 atoms, 147 k-points, 1,176-point k-mesh for the density of states): 52 s on 16 vCPUs (AMD EPYC).", "Together these used 64 vCPU-minutes."]}}